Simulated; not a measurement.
{"formula": "Ba2RuO5", "space_group": "I4mm", "property": "infrared spectrum", "method": {"name": "r²SCAN, from the harmonic vibrations at Γ and the Born charges", "program": "dft", "known_error": "In our tests of r²SCAN on 200 measured infrared and Raman lines of 41 crystals, half of the frequencies were within 1.6% and nine in ten within 7%, soft ones worst, but no intensity was compared with a measurement."}, "notes": ["Only a few kinds of bond are examined in naming a mode's motion, so it may also stretch others.", "The lines are at their harmonic, transverse frequencies. Stability away from Γ wasn't calculated. Intensities are areas, averaged over directions and for a mole of the formula as it's written. A relative one has the largest as 100, and is null where symmetry forbids the line. Brackets give the direction of the field that is absorbed. Only the main shares of the kinetic energy are given."], "values": {"infrared_active_lines": 10, "strongest_line_cm-1": 648, "its_intensity_km_per_mol": 1332, "total_intensity_km_per_mol": 2785, "highest_polar_longitudinal_frequency_cm-1": 941, "lines": [{"frequency_cm-1": 93, "symmetry": "E (⊥ c)", "relative_intensity": 0, "raman_active": true, "kinetic_energy": "Ba 96%"}, {"frequency_cm-1": 107, "symmetry": "A1 (∥ c)", "relative_intensity": 20, "raman_active": true, "kinetic_energy": "Ba 40%, Ru 37%, O 24%", "motion": "shifts RuO₅ groups"}, {"frequency_cm-1": 115, "symmetry": "E (⊥ c)", "relative_intensity": 5, "raman_active": true, "kinetic_energy": "O 80%", "motion": "turns RuO₅ groups"}, {"frequency_cm-1": 126, "symmetry": "B1", "relative_intensity": null, "raman_active": true, "kinetic_energy": "Ba 100%"}, {"frequency_cm-1": 139, "symmetry": "E (⊥ c)", "relative_intensity": 31, "raman_active": true, "kinetic_energy": "O 45%, Ba 31%, Ru 24%"}, {"frequency_cm-1": 142, "symmetry": "B2", "relative_intensity": null, "raman_active": true, "kinetic_energy": "O 100%", "motion": "bends RuO₅ groups"}, {"frequency_cm-1": 170, "symmetry": "A2", "relative_intensity": null, "raman_active": false, "kinetic_energy": "O 100%", "motion": "turns RuO₅ groups"}, {"frequency_cm-1": 299, "symmetry": "E (⊥ c)", "relative_intensity": 1, "raman_active": true, "kinetic_energy": "O 97%", "motion": "bends RuO₅ groups"}, {"frequency_cm-1": 334, "symmetry": "A1 (∥ c)", "relative_intensity": 8, "raman_active": true, "kinetic_energy": "O 80%, Ru 20%", "motion": "bends RuO₅ groups"}, {"frequency_cm-1": 413, "symmetry": "E (⊥ c)", "relative_intensity": 13, "raman_active": true, "kinetic_energy": "O 82%, Ru 18%", "motion": "bends RuO₅ groups"}, {"frequency_cm-1": 421, "symmetry": "B1", "relative_intensity": null, "raman_active": true, "kinetic_energy": "O 100%", "motion": "bends RuO₅ groups"}, {"frequency_cm-1": 624, "symmetry": "B2", "relative_intensity": null, "raman_active": true, "kinetic_energy": "O 100%", "motion": "stretches Ru–O antisymmetrically"}, {"frequency_cm-1": 648, "symmetry": "E (⊥ c)", "relative_intensity": 100, "raman_active": true, "kinetic_energy": "O 76%, Ru 24%", "motion": "stretches Ru–O antisymmetrically"}, {"frequency_cm-1": 694, "symmetry": "A1 (∥ c)", "relative_intensity": 15, "raman_active": true, "kinetic_energy": "O 92%", "motion": "stretches Ru–O"}, {"frequency_cm-1": 930, "symmetry": "A1 (∥ c)", "relative_intensity": 16, "raman_active": true, "kinetic_energy": "O 87%", "motion": "stretches Ru–O"}]}, "structure": {"cell": {"a": 6.156, "c": 7.36}, "sites": [["Ba", "4b", 0, 0.5, 0], ["Ru", "2a", 0, 0, 0.2005], ["O", "2a", 0, 0, 0.9704], ["O", "8c", 0.2062, 0.2062, 0.2802]], "relaxed_in": "r²SCAN", "starting_structure": "a calculated one from the Alexandria database"}, "ground_state": {"method": "r²SCAN", "program": "dft", "energy_above_hull_meV_per_atom": 106, "magnetic_order": "none"}, "notes_on_the_results": {"notes": ["By symmetry, the optical modes are 2B1 + 2B2, seen in Raman spectra alone; 4A1 + 6E, seen in both Raman and infrared spectra; and A2, seen in neither.", "The Born charges, as means over directions and each element's atoms, are 2.68 for Ba, 2.00 for Ru and −1.47 for O. A line's dipole needn't follow from the mean Born charges, since their principal values run from 1.26 to 2.37 for Ru and from −2.39 to −0.59 for O.", "The remaining notes are on the crystal's structure and ground state.", "Another structure of this formula, one from OQMD in space group P4/mmm, lies 34 meV per atom below the crystal.", "At its size, the gap in r²SCAN is typically 20 to 40% too narrow, by our tests, and can be under half the real one."]}, "run_times": {"this_property": ["r²SCAN DFPT Γ-point phonons, permittivity and Born charges with their ground state (8 atoms, 192 k-points, further k-points of its own for the field's response): 96 s on 4 vCPUs (Intel Xeon 6975P-C)."]}}